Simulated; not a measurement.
{"formula": "C6H4CuN2O10", "space_group": "C2/c", "property": "orbital make-up of the electronic states", "method": {"name": "r²SCAN+U+rVV10 (U = 3 eV on Cu), with Löwdin's projections of the states", "program": "our DFT code", "known_error": "In our tests on eleven compounds of Cr to Ni, VASP's U, which acts on other orbitals than our DFT code's, gave the d states 1 to 9 points more of the valence edge, in one made the lowest empty state another band's, and moved the d states' centre up by up to 0.4 eV and the anion's p down by up to 0.6 in the five where those were compared, while another choice of orbitals often changes a share by 10 to 60% of itself."}, "notes": ["Our DFT code projects the states on free atoms' orbitals, made orthogonal by Löwdin's method, and our own script averages over energy, so counts and shares are approximate.", "A shell's centre is the mean energy of the middle 80% of its filled states, over all its element's atoms, and its marks are the means around their 10% and 90% points. Its count includes its share of the bonds, so a formally empty shell has one too.", "Energies are from the valence-band top, and states are counted down to −12 eV. A shell may have gaps between its marks, so its centre is a mean and needn't be a level. Weight in a distant band can pull a mark far out, and the centre too.", "The U lowers the filled states of the shell that it acts on and raises the empty ones, so these figures depend on its size.", "The shares of the highest filled and the lowest empty state are means over any states that are degenerate with them. Those within 0.3 eV can differ, since a flatter band nearby can outweigh that state.", "The rest of the states lies in shells that aren't named, such as most elements' outer s, or in no orbital, as between the atoms. Most metals' empty p shells aren't projected on, so their neighbours' counts and shares take in part of that weight.", "The remaining notes are on the crystal's structure and ground state.", "In our tests on ten oxides and oxychlorides of divalent Cu, the gap in r²SCAN with a U missed measured ones by 0.4 eV on average, and was from 1.0 too narrow to 0.4 too wide.", "r²SCAN+U+rVV10 can choose the wrong magnetic order, or give one to a crystal that really has none."], "caution": "Some of these results are doubtful; see the notes after them.", "values": {"filled_shells": {"Cu 3d": {"electrons_per_atom": 9.2, "centre_eV": -3.28, "lower_mark_eV": -5.7, "upper_mark_eV": -1.1}, "C 2p": {"electrons_per_atom": 2.2, "centre_eV": -5.62, "lower_mark_eV": -10.0, "upper_mark_eV": -0.6}, "O 2p": {"electrons_per_atom": 4.6, "centre_eV": -3.87, "lower_mark_eV": -8.0, "upper_mark_eV": -0.8}, "N 2p": {"electrons_per_atom": 1.9, "centre_eV": -7.65, "lower_mark_eV": -9.1, "upper_mark_eV": -6.2}, "H 1s": {"electrons_per_atom": 0.3, "centre_eV": -7.7, "lower_mark_eV": -8.9, "upper_mark_eV": -4.8}}, "shares_within_0.3_eV_of_the_valence_band_top_percent": {"O 2p": 52, "C 2p": 35, "Cu 3d": 10, "N 2p": 1, "the rest": 2}, "shares_within_0.3_eV_of_the_conduction_band_bottom_percent": {"C 2p": 41, "O 2p": 40, "Cu 3d": 14, "N 2p": 1, "the rest": 3}, "shares_of_the_highest_filled_state_percent": {"O 2p": 52, "C 2p": 46, "Cu 3d": 1, "the rest": 1}, "shares_of_the_lowest_empty_state_percent": {"C 2p": 37, "O 2p": 36, "Cu 3d": 21, "N 2p": 1, "H 1s": 1, "the rest": 4}, "other_spins_edge_below_the_valence_band_top_eV": 0.01, "other_spins_edge_above_the_conduction_band_bottom_eV": 0.04, "top_and_bottom_have_opposite_spins": true}, "structure": {"cell": {"a": 16.261, "b": 6.489, "c": 9.53, "beta": 118.67}, "sites": [["Cu", "4e", 0, -0.0074, 0.25], ["C", "8f", 0.1529, 0.2285, 0.4642], ["C", "8f", 0.1879, 0.1484, 0.3505], ["C", "8f", 0.2171, 0.3219, 0.6082], ["O", "8f", 0.0559, 0.2277, 0.9119], ["O", "8f", 0.0686, 0.1975, 0.423], ["O", "8f", 0.1093, 0.4633, 0.6722], ["O", "8f", 0.129, 0.0575, 0.2293], ["O", "8f", 0.242, 0.3553, 0.8633], ["N", "8f", 0.1874, 0.3832, 0.7211], ["H", "8f", 0.0074, 0.3169, 0.9104], ["H", "8f", 0.092, 0.1784, 0.0216]], "relaxed_in": "r²SCAN+U+rVV10 (U = 3 eV on Cu)", "starting_structure": "a measured one from the Crystallography Open Database"}, "ground_state": {"method": "r²SCAN+U+rVV10", "program": "our DFT code", "energy_above_hull_meV_per_atom": 459, "magnetic_order": "ferromagnetic", "kind_of_order_is_decided_in_this_method": false}, "notes_on_the_results": {"notes": ["What a shell has below the lowest energy that is counted, as in the 2s bands of N, O and F, is left out, so its count can be short. That limit may run through a band here, so the marks and centres of C 2p may depend on it.", "The remaining notes are on the crystal's structure and ground state.", "Its volume ends 6% smaller than in the measured structure from which it began. The calculation leaves out thermal and zero-point expansion.", "The lowest calculated mixture of competing phases rests on the fitted energy of Cu, with which that metal's compounds are usually off by 0.1 eV for each of its atoms, and seldom by over 0.3. Alloys and other metal-rich compounds of Cu are left out in r²SCAN+U+rVV10, and one of them might lower the mixture.", "The magnetic order is undecided, since the lowest states are too close to rank with confidence.", "The electrons with a U may settle in several states, and this is the lowest that a search found in this cell."]}, "run_times": {"this_property": ["Our DFT code, r²SCAN+U+rVV10 single point with density of states (46 atoms, 75 k-points, 700-point k-mesh for the density of states, spin-polarised): 8.9 min on 16 vCPUs (Intel Xeon)."]}}